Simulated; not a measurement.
{"formula": "FeCrO4F", "space_group": "C2/c", "property": "relaxed structure and formation energy", "method": {"name": "r²SCAN+U (U = 2.5 eV on Fe and 1 eV on Cr)", "program": "dft", "known_error": "On oxides and halides with a U in our tests, it missed measured formation enthalpies by 0.03 eV per atom and volumes by 1% on average. Its competing phases and elements may have used any of our builds. Put on one zero, their energies agreed within 0.13 meV per atom in nine of ten, but about one magnetic run in fifty ended in another state."}, "notes": ["The hull is built from a list of measured and predicted phases of these elements, in the same method. Most of those were relaxed by a learned potential and then loosely by DFT, which in a few left the potential's cell as it was.", "The energies of the metals with a U, and of O₂, F₂ and Cl₂, each have a shift that is fitted to measured formation enthalpies.", "In our tests on fluorides of Cr and Co, the method favoured the metal's higher valence by about 0.2 eV per metal atom, which bears on the energy above the hull.", "A label such as O1 counts that element's sites, in the structure's order.", "The formation energy is relative to Fe's fitted energy, Cr's fitted energy, O₂'s fitted energy and F₂'s fitted energy.", "Our list of phases has no other structure of this formula, so none was compared.", "Its gap is called direct or indirect in the zone of the magnetic cell, which is twice as large as the crystal's primitive cell and folds its bands.", "In our tests on oxides, the gap in r²SCAN with a U missed measured ones by 0.5 eV on average, and was about as often too wide as too narrow.", "r²SCAN+U can choose the wrong magnetic order, or give one to a crystal that really has none."], "structure": {"cell": {"a": 7.65, "b": 7.434, "c": 7.507, "beta": 119.99}, "sites": [["Fe", "4a", 0, 0, 0], ["Cr", "4e", 0, 0.3853, 0.25], ["O", "8f", 0.0124, 0.2562, 0.4327], ["O", "8f", 0.2019, 0.4875, 0.8434], ["F", "4e", 0, 0.9299, 0.25]], "relaxed_in": "r²SCAN+U (U = 2.5 eV on Fe and 1 eV on Cr)", "before_relaxation": {"source": "a calculated one from the Open Quantum Materials Database", "space_group": "P-1", "cell": {"a": 5.129, "b": 5.162, "c": 7.311, "alpha": 110.19, "beta": 108.48, "gamma": 90.54}, "sites": [["Fe", "1a", 0, 0, 0], ["Fe", "1b", 0, 0, 0.5], ["Cr", "2i", 0.4045, 0.6523, 0.2457], ["O", "2i", 0.2354, 0.3436, 0.083], ["O", "2i", 0.2564, 0.3534, 0.669], ["O", "2i", 0.2914, 0.7714, 0.4442], ["O", "2i", 0.3457, 0.865, 0.1173], ["F", "2i", 0.0527, 0.8851, 0.7336]]}}, "values": {"formation_energy_eV_per_atom": -1.827, "energy_above_hull_meV_per_atom": 0, "band_gap_eV": 2.3, "gap_is_direct": false, "least_direct_gap_eV": 2.38, "density_g_per_cm3": 3.43, "volume_Å3_per_atom": 13.21, "magnetic_order": "antiferromagnetic", "kind_of_order_is_decided_in_this_method": true, "net_moment_μB_per_formula_unit": 0.0, "dimensions_of_bonding": 3, "is_polar": false, "nearest_neighbours_Å": {"Cr–O": 1.64, "Fe–F": 1.95}, "neighbours": {"Fe": "2 F at 1.95 Å and 4 O at 1.98 Å [FeF₂O₄ octahedron]", "Cr": "4 O at 1.64 Å [CrO₄ tetrahedron]", "O1": "1 Cr at 1.64 Å and 1 Fe at 1.98 Å (Cr–O–Fe 142°)", "O2": "1 Cr at 1.64 Å and 1 Fe at 1.98 Å (Cr–O–Fe 142°)", "F": "2 Fe at 1.95 Å (149° apart)"}, "shortest_distances_of_other_pairs_Å": {"Fe–Cr": 3.42, "Fe–Fe": 3.75}, "lowest_mixture_of_other_formulas": [{"formula": "Fe2Cr3O12", "space_group": "Pbcn", "share_of_atoms": 0.809, "formation_energy_eV_per_atom": -1.631, "structure_is_from": "the Materials Project"}, {"formula": "FeF3", "space_group": "R-3c", "share_of_atoms": 0.191, "formation_energy_eV_per_atom": -2.638, "structure_is_from": "the Materials Project"}], "energy_above_that_mixture_meV_per_atom": -5}, "notes_on_the_results": {"notes": ["DFT reaches this structure both by itself and after a learned potential has taken the relaxation's first steps. No distortion of lower symmetry was looked for, except any that an order of spins or orbitals brings, so the crystal may be unstable against one.", "The crystal's relaxation began in space group P-1 with 14 atoms in the primitive cell, and ended within 0.03 Å of the higher symmetry of space group C2/c.", "Through its 4 O and 2 F, Fe shares corners with 2 Fe (Fe–F–Fe 149°) and 4 Cr. Through its 4 O, Cr shares corners with 4 Fe.", "Occupations of the d shells' natural orbitals, out of 1 for each spin, with U = 1 eV on Cr and 2.5 eV on Fe: Fe, majority 0.99 × 3, 0.98, 0.97 and minority 0.24, 0.21, 0.10, 0.09, 0.08; Cr, 0.44 × 2, 0.43 × 2, 0.40 in both spins."]}, "run_times": {"relaxation_and_ground_state": ["The learned potential PET-OMat, first guess at the structure, which DFT may not use (14 atoms): 12 s on 4 vCPUs (AMD EPYC).", "r²SCAN+U single point, 6 runs (14 atoms, 54 k-points): from 17 s (light settings) to 25 s (spin-polarised) on 4 vCPUs (AMD EPYC), summing to 1.9 min.", "r²SCAN+U single point, 9 runs (spin-polarised): from 8 s (14 atoms, 60 k-points, light settings) to 16 s (28 atoms, 30 k-points, light settings) on 16 vCPUs (AMD EPYC), summing to 94 s.", "r²SCAN+U relaxation, 7 runs (spin-polarised): from 9 s (14 atoms, 54 k-points, 2 steps) to 42 s (28 atoms, 120 k-points, 2 steps) on 16 vCPUs (AMD EPYC), summing to 2.7 min.", "r²SCAN+U single point with band energies, 2 runs (28 atoms, 120 k-points, spin-polarised): 48 s (bands at 30 k-points) and 65 s (bands at 125 k-points) on 16 vCPUs (AMD EPYC).", "Together these used 1.8 vCPU-hours."]}}